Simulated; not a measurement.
{"material": "amorphous SiO₂/largely crystalline HfO₂ with an oxide layer of 75% Y and 25% B", "family": "dipole layers between amorphous silica and largely crystalline hafnia", "design": {"dopant": "Y", "codopant": "B", "share": 25}, "added_cations_1e14_per_cm2": {"B": 1.81, "Y": 5.44}, "method": "Learned potentials made this structure. NEP89 quenched the two films, and PET-MAD relaxed them, and then, with every mass set to 25 u, melted the middle of the stack at 5000 K, held it at 3200 K for 4.5 ps, cooled it to 1400 K in 9 ps and then to 100 K, and relaxed it. r²SCAN at 500 eV (PAW, Γ point, dipole correction) then relaxed it for up to 12 steps, towards 0.12 eV/Å. Atoms tagged 0 stayed where the potentials put them, and those tagged 2 moved as one body. The undoped stacks' and crystalline oxides' values were calculated beforehand in the DFT code, with the same PAW files. A threshold shift is the vacuum step of a blank, which is the same stack with a layer of HfO₂, less this stack's.", "check_against_measurements": "This method missed its check: for six elements, differences between mean shifts were 0.32 V off, where 0.25 was allowed and predicting no change gives 0.44. That supports a large change's direction, and not its size. The other quantities are unchecked. No measured shift was compared for B. Measured with Y alone, in other stacks: −0.14 V for 0.1 nm of its oxide, and −0.22 V for 0.7 nm (Zheng et al., IEEE Transactions on Electron Devices, 2022).", "limits": "There is no silicon channel, gate metal or fixed charge, and the layer was put at the interface by hand. The potentials have no explicit long-range electrostatics. PET-MAD's energies favour large dipoles more than r²SCAN's do, so it probably exaggerates differences between layers. The slab's free faces can set its gap. The melt's height is fixed by an assumed volume for each oxide, which the added thickness mostly repeats.", "note": "This is one small glass. Its step scatters from glass to glass by 0.6 to 1.2 V, depending on the layer, so only the mean of many is a prediction. A state's shares are as the DFT code divides it among the atoms, and another division would give other shares.", "zero_of_the_shifts": "The blank only adds HfO₂ to HfO₂, which should shift nothing, yet its vacuum step lies 0.26 ± 0.05 V from that of the stack with no layer, for an unknown cause. So the zero of these shifts is unsure by about that much, and those from the blank were mostly more negative than the measured ones.", "threshold_shift_of_all_cells_V": {"mean": -0.289, "standard_error": 0.069, "cells": 127, "mean_from_the_stack_with_no_layer": -0.021}, "r2SCAN": {"vacuum_step_hafnia_less_silica_eV": -0.877, "slab_gap_eV": 4.278, "highest_filled_state_shares": {"O": 0.95, "Si": 0.0, "Hf": 0.01, "Y": 0.01, "B": 0.02}, "lowest_empty_state_shares": {"O": 0.42, "Si": 0.0, "Hf": 0.56, "Y": 0.03, "B": 0.0}, "threshold_shift_V": -0.948, "largest_force_left_eV_per_angstrom": 0.224, "dopants": {"B": {"effective_coordination_number": 2.86, "oxygen_bond_angstrom": 1.363, "share_of_its_oxygens_on_Si": 0.17, "share_of_its_oxygens_on_Hf": 0.5}, "Y": {"effective_coordination_number": 4.79, "oxygen_bond_angstrom": 2.245, "share_of_its_oxygens_on_Si": 0.46, "share_of_its_oxygens_on_Hf": 0.54}}, "Si_O_Si_bridges": 41, "oxygens_on_one_Si": 13, "O_O_bonds": 0}, "structure_from_the_learned_potentials": {"cell_angstrom": [10.5, 10.5, 29.0], "elements": "O Si O O O O O O Si Si O O O Si O O O Si O O Si O O O Si Si O Si Si Si Si O O O O O O Si Si O Si O Si O O O O O Si Si O O O Si O O O Si O O Si O Si O O Si Si O O O O O Hf O O O Hf O O O O O O O O O Hf O Hf O O O O O O O Hf O O O O O Hf O Hf O O O Hf O Hf Hf Hf O O O Hf O Hf Hf O O O Hf Hf O Hf O Hf O O Hf O O O Hf O Hf Hf Hf O Hf O O O Y Y O O O B O O Y O Y O Y O B O O O Y", "tags": "11000011000111110101000110110001100010001001010111000100100101010110100021211122221122221212212211122111121222221212111121122122212211111212211111111111111111111111", "positions_angstrom": [[8.845, 5.303, 13.075], [0.737, 1.199, 9.309], [7.84, 9.416, 5.744], [8.157, 5.403, 7.533], [1.144, 0.239, 5.991], [3.814, 4.537, 5.731], [6.261, 8.99, 10.684], [6.512, 0.924, 9.852], [5.002, 1.686, 6.266], [2.759, 5.348, 6.694], [5.724, 2.92, 5.52], [1.259, 2.135, 19.525], [4.138, 10.083, 9.68], [4.372, 0.924, 13.505], [6.949, 4.535, 11.575], [10.03, 10.14, 14.929], [7.448, 3.324, 9.042], [8.308, 5.39, 11.499], [1.737, 1.59, 8.113], [1.688, 5.745, 13.168], [8.158, 5.497, 5.906], [0.932, 2.723, 5.793], [3.029, 6.828, 6.112], [9.072, 4.968, 10.075], [9.33, 8.048, 11.652], [9.995, 9.21, 8.796], [9.759, 8.759, 10.291], [7.885, 5.62, 14.428], [6.322, 9.556, 6.31], [4.019, 7.942, 6.728], [8.679, 4.283, 8.584], [5.285, 5.778, 10.072], [8.07, 7.037, 11.412], [1.177, 5.092, 6.593], [6.14, 9.698, 7.928], [0.122, 8.522, 5.748], [1.647, 2.536, 12.8], [4.744, 5.787, 8.59], [5.435, 4.437, 5.975], [9.903, 0.354, 8.846], [5.392, 4.498, 11.097], [5.652, 0.36, 5.65], [0.051, 3.935, 6.37], [4.396, 4.674, 12.281], [9.838, 3.474, 7.765], [5.152, 3.178, 10.159], [8.956, 8.503, 7.784], [1.82, 0.516, 10.571], [0.979, 1.582, 11.781], [6.153, 2.352, 9.188], [4.578, 7.365, 8.164], [5.369, 8.294, 5.896], [9.338, 4.465, 5.417], [9.447, 0.04, 13.467], [8.583, 6.984, 5.506], [2.973, 9.179, 6.637], [0.266, 2.262, 10.446], [1.333, 9.26, 6.594], [5.412, 1.902, 7.811], [3.964, 0.999, 11.912], [9.041, 8.372, 6.162], [3.161, 9.035, 12.101], [1.845, 1.586, 6.493], [8.64, 1.384, 13.761], [5.596, 4.886, 7.537], [3.328, 10.268, 11.07], [5.8, 9.978, 9.519], [3.397, 1.702, 6.083], [3.165, 0.199, 14.307], [3.217, 5.222, 8.276], [0.969, 8.95, 8.151], [6.674, 5.241, 5.276], [6.464, 7.655, 23.298], [0.14, 0.362, 12.422], [10.42, 5.917, 23.671], [4.91, 8.692, 17.519], [7.823, 9.304, 18.462], [9.219, 2.334, 20.055], [2.362, 9.413, 23.718], [5.167, 9.404, 23.667], [2.681, 4.158, 21.894], [10.462, 4.169, 21.708], [1.245, 9.676, 18.981], [6.827, 0.576, 18.158], [2.363, 5.907, 23.712], [7.937, 0.659, 21.907], [6.463, 0.656, 23.294], [7.609, 9.409, 23.724], [0.153, 3.94, 19.592], [10.468, 0.66, 21.711], [7.084, 4.426, 18.576], [10.413, 2.42, 23.662], [2.687, 0.658, 21.903], [8.727, 9.171, 12.759], [5.218, 7.65, 21.709], [7.94, 7.663, 21.913], [5.963, 7.662, 16.12], [4.4, 3.93, 17.74], [3.756, 0.832, 18.087], [5.21, 4.155, 21.701], [2.357, 2.412, 23.713], [3.948, 9.505, 20.062], [5.274, 0.647, 19.536], [1.452, 2.204, 16.688], [2.655, 2.73, 18.124], [10.47, 7.674, 21.718], [7.07, 7.062, 14.242], [7.934, 4.164, 21.901], [3.801, 5.907, 22.184], [7.604, 2.409, 23.713], [9.052, 5.913, 22.197], [1.213, 4.161, 23.291], [2.793, 8.796, 14.305], [5.216, 0.651, 21.706], [9.217, 9.436, 20.022], [5.166, 5.9, 23.663], [4.988, 7.763, 19.467], [2.085, 8.958, 16.181], [2.951, 9.423, 17.89], [8.512, 5.815, 18.039], [5.162, 2.408, 23.66], [9.579, 5.8, 19.869], [6.378, 9.318, 19.837], [1.219, 7.663, 23.301], [1.214, 0.662, 23.296], [7.021, 7.232, 18.471], [3.803, 9.408, 22.19], [7.609, 5.906, 23.722], [9.047, 2.413, 22.188], [9.503, 3.918, 17.941], [10.419, 9.421, 23.682], [3.797, 2.409, 22.183], [3.965, 2.536, 20.016], [9.402, 0.688, 17.92], [9.82, 7.528, 17.862], [7.901, 2.419, 18.381], [6.445, 2.349, 19.824], [6.459, 4.157, 23.289], [10.496, 0.572, 19.604], [9.056, 9.413, 22.202], [2.688, 7.66, 21.906], [5.329, 4.077, 19.591], [1.785, 4.527, 18.761], [4.508, 5.879, 20.065], [4.615, 2.39, 14.11], [6.803, 2.306, 14.553], [9.856, 8.094, 15.788], [3.449, 4.686, 15.722], [5.819, 0.141, 13.608], [2.875, 7.608, 18.809], [4.36, 4.878, 16.66], [4.67, 8.152, 14.592], [6.919, 4.39, 14.614], [2.988, 4.08, 13.71], [7.716, 8.755, 16.426], [10.02, 1.642, 16.015], [0.086, 7.16, 12.066], [0.772, 7.561, 19.528], [7.943, 2.343, 16.367], [0.934, 6.81, 13.121], [0.953, 7.782, 14.139], [8.749, 5.987, 15.832], [5.26, 5.924, 16.706], [6.202, 8.607, 12.77]]}, "structure_after_r2SCAN": {"cell_angstrom": [10.5, 10.5, 29.0], "elements": "O Si O O O O O O Si Si O O O Si O O O Si O O Si O O O Si Si O Si Si Si Si O O O O O O Si Si O Si O Si O O O O O Si Si O O O Si O O O Si O O Si O Si O O Si Si O O O O O Hf O O O Hf O O O O O O O O O Hf O Hf O O O O O O O Hf O O O O O Hf O Hf O O O Hf O Hf Hf Hf O O O Hf O Hf Hf O O O Hf Hf O Hf O Hf O O Hf O O O Hf O Hf Hf Hf O Hf O O O Y Y O O O B O O Y O Y O Y O B O O O Y", "tags": "11000011000111110101000110110001100010001001010111000100100101010110100021211122221122221212212211122111121222221212111121122122212211111212211111111111111111111111", "positions_angstrom": [[8.987, 5.015, 12.873], [0.742, 1.207, 9.3], [7.84, 9.416, 5.744], [8.157, 5.403, 7.533], [1.144, 0.239, 5.991], [3.814, 4.537, 5.731], [6.358, 8.914, 10.565], [6.563, 0.914, 9.845], [5.002, 1.686, 6.266], [2.759, 5.348, 6.694], [5.724, 2.92, 5.52], [1.665, 1.874, 18.836], [4.197, 10.096, 9.672], [4.51, 0.696, 13.504], [6.919, 4.467, 11.496], [10.419, 10.005, 14.582], [7.448, 3.324, 9.042], [8.321, 5.232, 11.401], [1.737, 1.59, 8.113], [1.572, 5.172, 12.919], [8.158, 5.497, 5.906], [0.932, 2.723, 5.793], [3.029, 6.828, 6.112], [9.145, 4.887, 10.028], [9.459, 7.783, 11.531], [9.995, 9.21, 8.796], [9.802, 8.637, 10.242], [8.084, 5.366, 14.225], [6.322, 9.556, 6.31], [4.019, 7.942, 6.728], [8.679, 4.283, 8.584], [5.193, 5.72, 10.106], [8.116, 6.88, 11.314], [1.177, 5.092, 6.593], [6.14, 9.698, 7.928], [0.122, 8.522, 5.748], [1.376, 2.16, 13.041], [4.744, 5.787, 8.59], [5.435, 4.437, 5.975], [9.903, 0.354, 8.846], [5.33, 4.407, 11.099], [5.652, 0.36, 5.65], [0.051, 3.935, 6.37], [4.367, 4.436, 12.319], [9.838, 3.474, 7.765], [5.12, 3.114, 10.125], [8.956, 8.503, 7.784], [1.88, 0.547, 10.502], [0.903, 1.439, 11.746], [6.166, 2.333, 9.179], [4.578, 7.365, 8.164], [5.369, 8.294, 5.896], [9.338, 4.465, 5.417], [9.58, -0.217, 13.234], [8.583, 6.984, 5.506], [2.973, 9.179, 6.637], [0.29, 2.265, 10.451], [1.333, 9.26, 6.594], [5.412, 1.902, 7.811], [3.936, 0.913, 11.969], [9.041, 8.372, 6.162], [3.083, 8.955, 11.945], [1.845, 1.586, 6.493], [8.708, 1.079, 13.47], [5.596, 4.886, 7.537], [3.331, 10.249, 11.02], [5.844, 9.974, 9.503], [3.397, 1.702, 6.083], [3.41, -0.153, 14.322], [3.217, 5.222, 8.276], [0.969, 8.95, 8.151], [6.674, 5.241, 5.276], [6.909, 7.396, 22.772], [0.074, 0.089, 12.01], [10.865, 5.657, 23.145], [5.293, 8.608, 17.055], [8.222, 9.064, 17.987], [9.674, 2.092, 19.555], [2.807, 9.153, 23.192], [5.612, 9.145, 23.142], [3.126, 3.898, 21.368], [10.906, 3.909, 21.182], [1.67, 9.378, 18.59], [7.264, 0.352, 17.641], [2.808, 5.648, 23.186], [8.382, 0.399, 21.381], [6.908, 0.396, 22.768], [8.054, 9.15, 23.198], [0.609, 3.691, 19.084], [10.913, 0.4, 21.185], [7.52, 4.196, 18.139], [10.858, 2.161, 23.136], [3.132, 0.398, 21.377], [8.902, 8.834, 12.722], [5.663, 7.39, 21.184], [8.384, 7.403, 21.388], [6.335, 7.47, 15.781], [4.829, 3.68, 17.211], [4.104, 0.627, 17.538], [5.655, 3.895, 21.176], [2.802, 2.152, 23.187], [4.343, 9.275, 19.531], [5.675, 0.402, 18.996], [1.964, 2.332, 15.953], [3.088, 2.534, 17.539], [10.914, 7.414, 21.192], [7.258, 6.771, 13.973], [8.378, 3.904, 21.375], [4.246, 5.647, 21.659], [8.049, 2.15, 23.187], [9.496, 5.653, 21.672], [1.658, 3.902, 22.765], [3.024, 8.461, 14.016], [5.661, 0.392, 21.181], [9.593, 9.256, 19.512], [5.611, 5.641, 23.137], [5.385, 7.495, 18.944], [2.189, 8.578, 15.877], [3.318, 9.198, 17.428], [8.917, 5.576, 17.617], [5.607, 2.148, 23.134], [10.021, 5.536, 19.406], [6.77, 9.086, 19.331], [1.664, 7.403, 22.775], [1.659, 0.402, 22.77], [7.386, 7.034, 17.941], [4.248, 9.149, 21.664], [8.054, 5.646, 23.196], [9.492, 2.153, 21.662], [9.96, 3.716, 17.444], [10.864, 9.161, 23.156], [4.242, 2.149, 21.658], [4.39, 2.278, 19.489], [9.906, 0.543, 17.374], [10.169, 7.335, 17.488], [8.355, 2.173, 17.917], [6.862, 2.09, 19.313], [6.904, 3.897, 22.764], [10.917, 0.313, 19.084], [9.5, 9.153, 21.676], [3.132, 7.401, 21.38], [5.746, 3.819, 19.085], [2.246, 4.33, 18.316], [4.919, 5.614, 19.562], [4.729, 2.14, 14.167], [6.98, 2.086, 14.354], [10.321, 7.945, 15.444], [3.65, 4.806, 15.483], [5.974, -0.032, 13.421], [3.342, 7.349, 18.288], [4.646, 4.817, 16.346], [4.922, 7.898, 14.249], [7.087, 4.177, 14.486], [2.972, 3.715, 13.787], [8.1, 8.575, 15.948], [10.476, 1.62, 15.462], [0.191, 6.828, 11.823], [1.254, 7.231, 19.039], [8.399, 2.213, 15.928], [1.04, 6.354, 12.846], [1.254, 7.354, 13.809], [9.058, 5.783, 15.505], [5.537, 5.842, 16.55], [6.457, 8.431, 12.6]]}, "run_times": ["melt and quench of 2 cells with the learned potential PET-MAD, 64 runs (164 atoms): 1,966 to 5,581 s each on 4 vCPUs (AMD EPYC, Intel Xeon).", "r²SCAN relaxation, 127 runs (164 atoms): 121 to 955 s each on 16 vCPUs (AMD EPYC, Intel Xeon).", "HSE06 single point, 4 runs (164 atoms): 541 to 671 s each on 16 vCPUs (AMD EPYC)."]}